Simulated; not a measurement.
{"series": "on α-cristobalite SiO₂(101) with 4.9 single silanols per nm²: first AlL₃ binds at O–H and loses L as HL; and in this step O₃ enters the grafted atom's bond to L", "what_changes": "the ligand L", "about": "These values are gathered from the members' own records, and the series may have further members that aren't given here. A pair of members is compared in the methods that have both. The methods disagree on it if two put it in opposite orders, each by more than any stated margin, and it's otherwise too close to tell if one is within that margin. Signs are counted likewise. A percentage is null where the mean size is within the margin. Agreement between methods doesn't show that they're right.", "quantities": [{"quantity": "the barrier from the lowest earlier minimum on the surface to the saddle, in eV", "methods_and_checks": ["Plane-wave PAW DFT on slabs in the DFT code, with no zero-point terms. A learned potential proposed the structures, r²SCAN+rVV10 converged them, and any other method is a single point on those. This sort of step hasn't been checked against measurements. Where 17 of our saddles' energies from the gas were set against experiments, mostly for small molecules on silicon and metals, r²SCAN+rVV10 was off by 0.38 eV on average (70% of their mean size), and too low in 16. On the same structures the error was 0.30 eV (55%) in rev-vdW-DF2, 0.28 eV (51%) in RPBE. RPBE has no dispersion term, so can put a state that dispersion binds, as it does a large adsorbed molecule, far too high. The methods' agreement is therefore also counted without it. A value “on a cluster” is a hybrid's on the slab, corrected to the named method on a cluster that is cut from it, and so isn't independent of that hybrid's."], "members": [{"member": "Et", "note": "Its own record lists a doubt. The program warned of one of its states in rev-vdW-DF2 and RPBE.", "r²SCAN+rVV10": 0.22, "HSE06-D3(BJ)": 0.16, "rev-vdW-DF2": 0.2, "RPBE": 0.11}, {"member": "Me", "note": "Its own record lists a doubt.", "r²SCAN+rVV10": 0.05, "HSE06-D3(BJ)": -0.01, "rev-vdW-DF2": 0.04, "RPBE": 0.1, "ωB97M-V": -0.09}], "agreement": {"margin": 0.03, "all methods but RPBE": {"on_each_member's_sign": {"agree": 1, "disagree": 1}, "on_each_pair's_order": {"agree": 1, "disagree": 0}}, "all methods": {"on_each_member's_sign": {"agree": 1, "disagree": 1}, "on_each_pair's_order": {"agree": 0, "disagree": 0, "too_close_to_tell": 1}}, "HSE06-D3(BJ) against r²SCAN+rVV10": {"on_each_member's_sign": {"agree": 1, "disagree": 0, "too_close_to_tell": 1}, "on_each_pair's_order": {"agree": 1, "disagree": 0}, "mean_difference": -0.06, "mean_absolute_difference_as_percent_of_the_mean_size": 44.4, "mean_absolute_difference_in_changes_between_members_as_percent_of_their_mean_size": 0.0}, "rev-vdW-DF2 against r²SCAN+rVV10": {"on_each_member's_sign": {"agree": 2, "disagree": 0}, "on_each_pair's_order": {"agree": 1, "disagree": 0}, "mean_difference": -0.015, "mean_absolute_difference_as_percent_of_the_mean_size": 11.1, "mean_absolute_difference_in_changes_between_members_as_percent_of_their_mean_size": 5.9}, "RPBE against r²SCAN+rVV10": {"on_each_member's_sign": {"agree": 2, "disagree": 0}, "on_each_pair's_order": {"agree": 0, "disagree": 0, "too_close_to_tell": 1}, "mean_difference": -0.03, "mean_absolute_difference_as_percent_of_the_mean_size": 59.3, "mean_absolute_difference_in_changes_between_members_as_percent_of_their_mean_size": 94.1}}}, {"quantity": "the largest rise on the whole way from the reactants to the products, any desorption included, in eV", "methods_and_checks": ["Plane-wave PAW DFT on slabs in the DFT code, with no zero-point terms. A learned potential proposed the structures, r²SCAN+rVV10 converged them, and any other method is a single point on those. This sort of step hasn't been checked against measurements. Where 17 of our saddles' energies from the gas were set against experiments, mostly for small molecules on silicon and metals, r²SCAN+rVV10 was off by 0.38 eV on average (70% of their mean size), and too low in 16. On the same structures the error was 0.30 eV (55%) in rev-vdW-DF2, 0.28 eV (51%) in RPBE. RPBE has no dispersion term, so can put a state that dispersion binds, as it does a large adsorbed molecule, far too high. The methods' agreement is therefore also counted without it. A value “on a cluster” is a hybrid's on the slab, corrected to the named method on a cluster that is cut from it, and so isn't independent of that hybrid's."], "members": [{"member": "Et", "note": "Its own record lists a doubt. The program warned of one of its states in rev-vdW-DF2 and RPBE.", "r²SCAN+rVV10": 0.22, "HSE06-D3(BJ)": 0.16, "rev-vdW-DF2": 0.2, "RPBE": 0.11}, {"member": "Me", "note": "Its own record lists a doubt.", "r²SCAN+rVV10": 0.05, "HSE06-D3(BJ)": 0.0, "rev-vdW-DF2": 0.04, "RPBE": 0.1, "ωB97M-V": 0.0}], "agreement": {"margin": 0.03, "all methods but RPBE": {"on_each_member's_sign": {"agree": 1, "disagree": 0, "too_close_to_tell": 1}, "on_each_pair's_order": {"agree": 1, "disagree": 0}}, "all methods": {"on_each_member's_sign": {"agree": 1, "disagree": 0, "too_close_to_tell": 1}, "on_each_pair's_order": {"agree": 0, "disagree": 0, "too_close_to_tell": 1}}, "HSE06-D3(BJ) against r²SCAN+rVV10": {"on_each_member's_sign": {"agree": 1, "disagree": 0, "too_close_to_tell": 1}, "on_each_pair's_order": {"agree": 1, "disagree": 0}, "mean_difference": -0.055, "mean_absolute_difference_as_percent_of_the_mean_size": 40.7, "mean_absolute_difference_in_changes_between_members_as_percent_of_their_mean_size": 5.9}, "rev-vdW-DF2 against r²SCAN+rVV10": {"on_each_member's_sign": {"agree": 2, "disagree": 0}, "on_each_pair's_order": {"agree": 1, "disagree": 0}, "mean_difference": -0.015, "mean_absolute_difference_as_percent_of_the_mean_size": 11.1, "mean_absolute_difference_in_changes_between_members_as_percent_of_their_mean_size": 5.9}, "RPBE against r²SCAN+rVV10": {"on_each_member's_sign": {"agree": 2, "disagree": 0}, "on_each_pair's_order": {"agree": 0, "disagree": 0, "too_close_to_tell": 1}, "mean_difference": -0.03, "mean_absolute_difference_as_percent_of_the_mean_size": 59.3, "mean_absolute_difference_in_changes_between_members_as_percent_of_their_mean_size": 94.1}}}, {"quantity": "the saddle's energy from the gas, in eV", "methods_and_checks": ["Plane-wave PAW DFT on slabs in the DFT code, with no zero-point terms. A learned potential proposed the structures, r²SCAN+rVV10 converged them, and any other method is a single point on those. This sort of step hasn't been checked against measurements. Where 17 of our saddles' energies from the gas were set against experiments, mostly for small molecules on silicon and metals, r²SCAN+rVV10 was off by 0.38 eV on average (70% of their mean size), and too low in 16. On the same structures the error was 0.30 eV (55%) in rev-vdW-DF2, 0.28 eV (51%) in RPBE. RPBE has no dispersion term, so can put a state that dispersion binds, as it does a large adsorbed molecule, far too high. The methods' agreement is therefore also counted without it. A value “on a cluster” is a hybrid's on the slab, corrected to the named method on a cluster that is cut from it, and so isn't independent of that hybrid's."], "members": [{"member": "Et", "note": "Its own record lists a doubt. The program warned of one of its states in rev-vdW-DF2 and RPBE.", "r²SCAN+rVV10": -1.38, "HSE06-D3(BJ)": -1.08, "rev-vdW-DF2": -1.04, "RPBE": -0.75}, {"member": "Me", "note": "Its own record lists a doubt.", "r²SCAN+rVV10": -0.86, "HSE06-D3(BJ)": -0.63, "rev-vdW-DF2": -0.59, "RPBE": -0.33, "ωB97M-V": -0.6}], "agreement": {"margin": 0.03, "all methods but RPBE": {"on_each_member's_sign": {"agree": 2, "disagree": 0}, "on_each_pair's_order": {"agree": 1, "disagree": 0}}, "all methods": {"on_each_member's_sign": {"agree": 2, "disagree": 0}, "on_each_pair's_order": {"agree": 1, "disagree": 0}}, "HSE06-D3(BJ) against r²SCAN+rVV10": {"on_each_member's_sign": {"agree": 2, "disagree": 0}, "on_each_pair's_order": {"agree": 1, "disagree": 0}, "mean_difference": 0.265, "mean_absolute_difference_as_percent_of_the_mean_size": 23.7, "mean_absolute_difference_in_changes_between_members_as_percent_of_their_mean_size": 13.5}, "rev-vdW-DF2 against r²SCAN+rVV10": {"on_each_member's_sign": {"agree": 2, "disagree": 0}, "on_each_pair's_order": {"agree": 1, "disagree": 0}, "mean_difference": 0.305, "mean_absolute_difference_as_percent_of_the_mean_size": 27.2, "mean_absolute_difference_in_changes_between_members_as_percent_of_their_mean_size": 13.5}, "RPBE against r²SCAN+rVV10": {"on_each_member's_sign": {"agree": 2, "disagree": 0}, "on_each_pair's_order": {"agree": 1, "disagree": 0}, "mean_difference": 0.58, "mean_absolute_difference_as_percent_of_the_mean_size": 51.8, "mean_absolute_difference_in_changes_between_members_as_percent_of_their_mean_size": 19.2}}}, {"quantity": "the adsorption energy, in eV", "methods_and_checks": ["Plane-wave PAW DFT on slabs in the DFT code, with no zero-point terms. A learned potential proposed the structures, r²SCAN+rVV10 converged them, and any other method is a single point on those. This sort of step hasn't been checked against measurements. Where 17 of our saddles' energies from the gas were set against experiments, mostly for small molecules on silicon and metals, r²SCAN+rVV10 was off by 0.38 eV on average (70% of their mean size), and too low in 16. On the same structures the error was 0.30 eV (55%) in rev-vdW-DF2, 0.28 eV (51%) in RPBE. RPBE has no dispersion term, so can put a state that dispersion binds, as it does a large adsorbed molecule, far too high. The methods' agreement is therefore also counted without it. A value “on a cluster” is a hybrid's on the slab, corrected to the named method on a cluster that is cut from it, and so isn't independent of that hybrid's."], "members": [{"member": "Et", "note": "Its own record lists a doubt. In its adsorbed state the surface is already a radical, so the gas has begun to react.", "r²SCAN+rVV10": -1.6, "HSE06-D3(BJ)": -1.24, "rev-vdW-DF2": -1.25, "RPBE": -0.86}, {"member": "Me", "note": "Its own record lists a doubt. In its adsorbed state the surface is already a radical, so the gas has begun to react.", "r²SCAN+rVV10": -0.91, "HSE06-D3(BJ)": -0.62, "rev-vdW-DF2": -0.64, "RPBE": -0.43, "ωB97M-V": -0.5}], "agreement": {"margin": 0.03, "all methods but RPBE": {"on_each_member's_sign": {"agree": 2, "disagree": 0}, "on_each_pair's_order": {"agree": 1, "disagree": 0}}, "all methods": {"on_each_member's_sign": {"agree": 2, "disagree": 0}, "on_each_pair's_order": {"agree": 1, "disagree": 0}}, "HSE06-D3(BJ) against r²SCAN+rVV10": {"on_each_member's_sign": {"agree": 2, "disagree": 0}, "on_each_pair's_order": {"agree": 1, "disagree": 0}, "mean_difference": 0.325, "mean_absolute_difference_as_percent_of_the_mean_size": 25.9, "mean_absolute_difference_in_changes_between_members_as_percent_of_their_mean_size": 10.1}, "rev-vdW-DF2 against r²SCAN+rVV10": {"on_each_member's_sign": {"agree": 2, "disagree": 0}, "on_each_pair's_order": {"agree": 1, "disagree": 0}, "mean_difference": 0.31, "mean_absolute_difference_as_percent_of_the_mean_size": 24.7, "mean_absolute_difference_in_changes_between_members_as_percent_of_their_mean_size": 11.6}, "RPBE against r²SCAN+rVV10": {"on_each_member's_sign": {"agree": 2, "disagree": 0}, "on_each_pair's_order": {"agree": 1, "disagree": 0}, "mean_difference": 0.61, "mean_absolute_difference_as_percent_of_the_mean_size": 48.6, "mean_absolute_difference_in_changes_between_members_as_percent_of_their_mean_size": 37.7}}}, {"quantity": "the reaction energy, in eV", "methods_and_checks": ["Plane-wave PAW DFT on slabs in the DFT code, with no zero-point terms. A learned potential proposed the structures, r²SCAN+rVV10 converged them, and any other method is a single point on those. This sort of step hasn't been checked against measurements. Where 17 of our saddles' energies from the gas were set against experiments, mostly for small molecules on silicon and metals, r²SCAN+rVV10 was off by 0.38 eV on average (70% of their mean size), and too low in 16. On the same structures the error was 0.30 eV (55%) in rev-vdW-DF2, 0.28 eV (51%) in RPBE. RPBE has no dispersion term, so can put a state that dispersion binds, as it does a large adsorbed molecule, far too high. The methods' agreement is therefore also counted without it. A value “on a cluster” is a hybrid's on the slab, corrected to the named method on a cluster that is cut from it, and so isn't independent of that hybrid's."], "members": [{"member": "Et", "note": "Its own record lists a doubt.", "r²SCAN+rVV10": -4.12, "HSE06-D3(BJ)": -4.02, "rev-vdW-DF2": -3.8, "RPBE": -3.06}, {"member": "Me", "note": "Its own record lists a doubt.", "r²SCAN+rVV10": -3.74, "HSE06-D3(BJ)": -3.69, "rev-vdW-DF2": -3.46, "RPBE": -2.74, "ωB97M-V": -3.95}], "agreement": {"margin": 0.03, "all methods but RPBE": {"on_each_member's_sign": {"agree": 2, "disagree": 0}, "on_each_pair's_order": {"agree": 1, "disagree": 0}}, "all methods": {"on_each_member's_sign": {"agree": 2, "disagree": 0}, "on_each_pair's_order": {"agree": 1, "disagree": 0}}, "HSE06-D3(BJ) against r²SCAN+rVV10": {"on_each_member's_sign": {"agree": 2, "disagree": 0}, "on_each_pair's_order": {"agree": 1, "disagree": 0}, "mean_difference": 0.075, "mean_absolute_difference_as_percent_of_the_mean_size": 1.9, "mean_absolute_difference_in_changes_between_members_as_percent_of_their_mean_size": 13.2}, "rev-vdW-DF2 against r²SCAN+rVV10": {"on_each_member's_sign": {"agree": 2, "disagree": 0}, "on_each_pair's_order": {"agree": 1, "disagree": 0}, "mean_difference": 0.3, "mean_absolute_difference_as_percent_of_the_mean_size": 7.6, "mean_absolute_difference_in_changes_between_members_as_percent_of_their_mean_size": 10.5}, "RPBE against r²SCAN+rVV10": {"on_each_member's_sign": {"agree": 2, "disagree": 0}, "on_each_pair's_order": {"agree": 1, "disagree": 0}, "mean_difference": 1.03, "mean_absolute_difference_as_percent_of_the_mean_size": 26.2, "mean_absolute_difference_in_changes_between_members_as_percent_of_their_mean_size": 15.8}}}]}